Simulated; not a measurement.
{"formula": "RhHf3S6", "space_group": "R-3", "property": "relaxed structure and formation energy", "method": {"name": "r²SCAN", "program": "dft", "known_error": "On compounds other than oxides and halides in our tests, it missed measured formation enthalpies by 0.06 eV per atom and volumes by 1.6% on average. Its competing phases and elements may have used any of our builds. Put on one zero, their energies agreed within 0.13 meV per atom in nine of ten, but about one magnetic run in fifty ended in another state."}, "notes": ["A learned potential took the relaxation's first steps, and DFT finished it. No distortion of lower symmetry was looked for, except any that an order of spins or orbitals brings, so the crystal may be unstable against one.", "The values with spin–orbit coupling rest on a further run, with no atom moved and the spins started along c. All the others leave it out.", "The hull is built from a list of measured and predicted phases of these elements, in the same method. Most of those were relaxed by a learned potential and then loosely by DFT, which in a few left the potential's cell as it was.", "In our tests the cohesive energies of 22 transition metals missed by 0.4 eV per atom on average, and a compound carries its elements' errors in proportion.", "The states at the Fermi level are averaged over about 0.1 eV.", "A label such as Hf1 counts that element's sites, in the structure's order.", "The formation energy is relative to fcc Rh, hcp Hf and orthorhombic S₈.", "Our list of phases has no other structure of this formula, so none was compared.", "The magnetic orders were compared without spin–orbit coupling, which is strong on Rh, and can change which is lowest.", "r²SCAN can give a metal moments that are too large, or that the real one lacks, and can choose the wrong order."], "values": {"formation_energy_eV_per_atom": -1.54, "energy_above_hull_meV_per_atom": 85, "cohesive_energy_eV_per_atom": 5.77, "band_gap_eV": 0.0, "states_at_fermi_level_per_eV_per_atom": 0.32, "unenhanced_sommerfeld_coefficient_mJ_per_K2_per_mol_of_atoms": 0.75, "density_g_per_cm3": 7.03, "volume_Å3_per_atom": 19.62, "magnetic_order": "antiferromagnetic", "kind_of_order_is_decided_in_this_method": true, "net_moment_μB_per_formula_unit": 0.0, "formation_energy_with_spin_orbit_eV_per_atom": -1.537, "band_gap_with_spin_orbit_eV": 0.0, "states_at_fermi_level_with_spin_orbit_per_eV_per_atom": 0.32, "dimensions_of_bonding": 3, "is_polar": false, "nearest_neighbours_Å": {"Rh–S": 2.5, "Hf–S": 2.53}, "neighbours": {"Rh": "6 S at 2.50 Å and 2 Hf at 3.03 Å [RhS₆ octahedron]", "Hf1": "6 S at 2.55 Å [HfS₆ octahedron]", "Hf2": "6 S (3 at 2.53 and 3 at 2.58 Å) and 1 Rh at 3.03 Å [HfS₆ octahedron]", "S": "1 Rh at 2.50 Å and 3 Hf (1 at 2.53, 1 at 2.55 and 1 at 2.58 Å)"}, "shortest_distances_of_other_pairs_Å": {"Hf–Hf": 3.59}, "lowest_mixture_of_other_formulas": [{"formula": "HfS2", "space_group": "P-3m1", "share_of_atoms": 0.843, "formation_energy_eV_per_atom": -1.804, "structure_is_from": "the Materials Project"}, {"formula": "Rh17S15", "space_group": "Pm-3m", "share_of_atoms": 0.081, "formation_energy_eV_per_atom": -0.553, "structure_is_from": "the Materials Project"}, {"formula": "HfRh3", "space_group": "Pm-3m", "share_of_atoms": 0.076, "formation_energy_eV_per_atom": -0.779, "structure_is_from": "the Materials Project"}], "energy_above_that_mixture_meV_per_atom": 85}, "structure": {"cell": {"a": 6.209, "c": 17.634}, "sites": [["Rh", "3a", 0, 0, 0], ["Hf", "3b", 0, 0, 0.5], ["Hf", "6c", 0, 0, 0.1718], ["S", "18f", 0.0033, 0.3404, 0.7488]], "relaxed_in": "r²SCAN", "before_relaxation": {"source": "a calculated one from the Alexandria database", "space_group": "R-3", "cell": {"a": 6.184, "c": 17.737}, "sites": [["Rh", "3a", 0, 0, 0], ["Hf", "3b", 0, 0, 0.5], ["Hf", "6c", 0, 0, 0.1715], ["S", "18f", 0.0033, 0.3404, 0.7481]]}}, "notes_on_the_results": {"notes": ["Through its 6 S, Rh shares faces with 2 Hf, and corners with 12 Hf. Through its 6 S, Hf1 shares edges with 6 Hf, and corners with 6 Rh. Through its 6 S, Hf2 shares a face with 1 Rh, edges with 6 Hf, and corners with 3 Rh."]}, "run_times": {"relaxation_and_ground_state": ["The learned potential PET-MAD, first guess at the structure, which DFT may not use (10 atoms): 11 s on 4 vCPUs (Intel Xeon).", "r²SCAN single point, 8 runs: from 9 s (10 atoms, 4×4×4 k-mesh, spin-polarised, light settings) to 21 s (20 atoms, 32 k-points, spin-polarised, light settings) on 4 vCPUs (Intel Xeon), summing to 2.0 min.", "r²SCAN single point, 11 runs (spin-polarised): from 6 s (10 atoms, 256 k-points, light settings) to 56 s (40 atoms, 64 k-points, light settings) on 16 vCPUs, summing to 3.8 min.", "r²SCAN relaxation, 5 runs (spin-polarised): from 18 s (10 atoms, 6×6×6 k-mesh, 5 steps) to 1.9 min (20 atoms, 240 k-points, 3 steps) on 16 vCPUs, summing to 4.5 min.", "r²SCAN single point with band energies (20 atoms, 256 k-points, bands at 118 k-points, spin-polarised): 79 s on 16 vCPUs (AMD EPYC).", "r²SCAN single point with density of states (20 atoms, 50 k-points, 400-point k-mesh for the density of states, spin-polarised): 25 s on 16 vCPUs (AMD EPYC).", "r²SCAN+SOC single point with density of states (20 atoms, 50 k-points, 400-point k-mesh for the density of states): 49 s on 16 vCPUs (AMD EPYC).", "Together these used 3.1 vCPU-hours."]}}